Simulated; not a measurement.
{"formula": "CrAl3", "space_group": "Pm-3m", "property": "magnetic ground state among collinear orders", "method": {"name": "r²SCAN", "program": "dft", "known_error": "On metals of V to Ni other than oxides and halides in our tests, it told rightly whether a magnet has a net moment or is an antiferromagnet in 82 of 96, made strong magnets' net moments 14% too large on average, and gave moments to 13 of 22 that have no magnetic order. Its competing phases and elements may have used any of our builds. Put on one zero, their energies agreed within 0.13 meV per atom in nine of ten, but about one magnetic run in fifty ended in another state."}, "notes": ["The moments are spins alone, and a site's is that within a sphere whose radius is about 0.4 of its atom's shortest bond.", "The polarisation is averaged over about 0.1 eV.", "Moments that are too large can reverse the polarisation's sign, as they do in iron.", "r²SCAN puts the magnetic metals Cr, Fe and Co too low in energy beside many of their compounds, so one that has been made can seem unstable, most of all where that element is among its competing phases.", "In our tests r²SCAN made most magnetic metals' net moments too large, a few by over half. A weak moment can be several times too large, and even a large one may not be real."], "caution": "Some of these results are doubtful; see the notes after them.", "structure": {"cell": {"a": 3.895}, "sites": [["Cr", "1a", 0, 0, 0], ["Al", "3c", 0, 0.5, 0.5]], "relaxed_in": "r²SCAN", "starting_structure": "a calculated one from the Open Quantum Materials Database"}, "values": {"magnetic_order": "ferromagnetic", "kind_of_order_is_decided_in_this_method": true, "net_moment_μB_per_formula_unit": 2.91, "magnetisation_T": 0.57, "site_moments_μB": {"Cr": 2.91, "Al": -0.06}, "spin_polarisation_at_fermi_level_percent": 4, "list_of_orders": [{"order": "parallel spins", "energy_meV_per_magnetic_atom": 0}, {"order": "spins opposed in all of the Cr–Cr pairs at 3.89 Å", "energy_meV_per_magnetic_atom": 85}, {"order": "spins opposed in 1/6 of the Cr–Cr pairs at 3.89 Å", "energy_meV_per_magnetic_atom": 87}, {"order": "spins opposed in 1/3 of the Cr–Cr pairs at 3.89 Å", "energy_meV_per_magnetic_atom": 137}]}, "ground_state": {"method": "r²SCAN", "program": "dft", "energy_above_hull_meV_per_atom": 35}, "notes_on_the_results": {"notes": ["By their coarse meshes of k-points, the list's energies can be several meV off.", "The crystal lies 35 meV per atom above another structure of this formula, one from the Materials Project in space group I4/mmm.", "This is the lowest state found from six collinear starts. The list's distances and energies, per Cr, are from rougher runs with fewer k-points, on the structure relaxed from parallel spins. With the two compared states relaxed and with the full k-points, the best other state lies 75 meV per Cr higher. The list leaves out further states, from +384 up."]}}